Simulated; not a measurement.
{"material": "amorphous Si₃₆Al₃₂Ti₂₅P₇ oxide", "nominal_atomic_percent": {"Al": 11.13, "O": 65.22, "P": 2.43, "Si": 12.52, "Ti": 8.7}, "how_its_cells_were_made": "The learned potential PET-MAD-S 1.6 cooled 6 melts of about 101 atoms (starting temperature 3900 to 4300 K) at 86 to 94 K/ps, with its pressure corrected to DFT's, to 45% of their starting temperature, and then to 300 K in a few ps. VASP, in r²SCAN+rVV10 without spin, then relaxed each glass's atoms and volume at 0 K. Springs kept the hot anions from pairing. So fast a quench leaves more disorder than a real glass has, and the composition may really crystallise or unmix.", "cells": 6, "density": {"method": "The volume that VASP's r²SCAN+rVV10 gave after the learned potential's quench.", "known_error": "It was 4% from the measured density (root mean square) in 45 oxide glasses and dense films.", "g_per_cm3": 2.85}, "thermal_conductivity": {"method": "Calculated by the harmonic theory of Allen and Feldman, in r²SCAN+rVV10 without spin, by our plane-wave PAW DFT code. That relaxed each cell's atoms again at its volume, to 0.003 eV/Å, and found its force constants by perturbation theory, at 500 eV and Γ. They were interpolated to 4×4×4 wavevectors, with the long-ranged forces of the Born charges. A mode's diffusivity sums its couplings to the others by the heat flux, and we gave that sum's delta function a Gaussian's standard deviation of 1.4 meV, which is four spacings of the lower half of the modes. The modes have Bose–Einstein statistics, and the structure is frozen at every temperature. Anharmonicity, the long free paths of sound waves, any electrons' heat and a film's interfaces are left out.", "known_error": "It usually reads low, and it failed its check on films. For about 55 bulk oxide glasses at room temperature, it gave a median 0.8 of the measured value, and 0.65 to 1.1 for eight in ten. About a quarter of those were measured as diffusivities, which we multiplied by our own heat capacities. For 19 oxide and nitride films the median was 0.8 too, but that range was 0.5 to 1.6, and it predicted the changes between one laboratory's films no better than assuming none. In–Zn and In–Ga–Zn oxides read 0.45 to 0.75, and no oxide of Hf or Zr could be checked. Other temperatures are nearly unchecked, and the cold values can be much lower still, as Si₃N₄'s was at 100 K.", "numerical_tests": "In tests on three to fourteen oxide cells each, other k-points, a higher cutoff or HSE06 moved the value at 300 K by under 2%. Twice the atoms moved Al₂O₃'s by 2%, and SiO₂'s by −1 ± 8%. VASP's force constants, with our own sum, agreed within 3% in two cells.", "cautions": ["Some of these results are doubtful; see the notes after them."], "at_300_k_w_per_m_k": 0.973, "its_standard_error_over_the_cells": 0.03, "by_cell_at_300_k_w_per_m_k": {"1": 0.964, "2": 0.957, "3": 1.09, "4": 0.994, "5": 0.869, "6": 0.968}, "thermal_diffusivity_at_300_k_mm2_per_s": 0.471, "by_temperature_w_per_m_k": {"100 K": 0.479, "150 K": 0.669, "200 K": 0.803, "250 K": 0.9, "300 K": 0.973, "400 K": 1.07, "500 K": 1.13, "600 K": 1.17}, "notes_on_the_results": {"cautions": ["In cells 1, 3 and 4, some interpolated modes away from Γ are imaginary, and are left out.", "In cell 3, halving or doubling the Gaussian changes the value at 300 K by 28%.", "In cell 3, halving or doubling the Gaussian changes the value at 100 K by 54%."]}}, "minimum_thermal_conductivity": {"method": "Cahill and Pohl's formula, for comparison, with the speeds of sound from Voigt's averages of VASP's r²SCAN+rVV10 elastic constants. For those a learned potential proposed how the ions follow a strain.", "known_error": "For about 75 oxides and nitrides, the value at 300 K was a median 1.0 times the measured one, and 0.7 to 1.6 for eight in ten. Such cells' Young's moduli average about a fifth under the measured ones, so the speeds are probably a tenth low.", "longitudinal_and_transverse_speeds_km_per_s": [6.11, 3.46], "at_300_k_w_per_m_k": 1.1, "at_high_temperature_w_per_m_k": 1.3}, "thermodynamics": {"method": "Our harmonic sums over the same r²SCAN+rVV10 modes of our DFT code, at constant volume.", "known_error": "They weren't checked against measurements. They leave out anharmonicity, expansion, the glass transition and the configurational entropy.", "heat_capacity_j_per_g_k": {"100 K": 0.255, "150 K": 0.408, "200 K": 0.536, "250 K": 0.64, "300 K": 0.725, "400 K": 0.849, "500 K": 0.929, "600 K": 0.982}, "vibrational_entropy_at_300_k_j_per_k_and_mole_of_atoms": 14.9, "zero_point_energy_mev_per_atom": 93.8}, "vibrations": {"method": "Our sums over the same harmonic r²SCAN+rVV10 modes and Allen–Feldman diffusivities of our DFT code, with the cells pooled. A participation ratio is 1 where all atoms share a mode's energy equally.", "known_error": "They weren't checked against measurements. In four cells of various glasses, VASP's wavenumbers agreed within about 5 cm⁻¹ (root mean square). So small a cell describes the lowest band poorly, and overstates a localised mode's participation ratio.", "columns": ["per cent of the modes", "their mean diffusivity in mm²/s", "per cent of the conductivity at 300 K", "their mean participation ratio at Γ", "per cent of the infrared intensity at Γ, by the Born charges of every cell"], "by_wavenumber_per_cm": {"0 to 100": [5.2, 1.015, 17.4, 0.42, 0.3], "100 to 200": [13.2, 0.642, 27.1, 0.48, 1.3], "200 to 300": [13.9, 0.517, 21.2, 0.46, 3.4], "300 to 400": [13.7, 0.394, 14.4, 0.46, 7.5], "400 to 500": [10.9, 0.306, 7.7, 0.41, 11.1], "500 to 600": [8.5, 0.286, 4.7, 0.34, 9.0], "600 to 700": [8.0, 0.26, 3.3, 0.3, 9.5], "700 to 800": [6.7, 0.206, 1.8, 0.24, 9.9], "800 to 900": [4.6, 0.166, 0.7, 0.15, 10.8], "900 to 1000": [4.8, 0.193, 0.7, 0.13, 14.3], "1000 to 1100": [5.6, 0.185, 0.6, 0.12, 11.8], "1100 to 1200": [4.3, 0.238, 0.4, 0.11, 9.9], "1200 to 1300": [0.7, 0.2, 0.0, 0.04, 1.2]}}, "dielectric_response": {"method": "Perturbation theory in r²SCAN+rVV10 by our DFT code, on a shifted 2×2×2 mesh, with the ions' part from the harmonic modes at Γ. One soft mode can dominate that part in a cell, so these are medians over every cell.", "known_error": "These weren't themselves checked against measurements. In 356 oxide cells both constants were a median 2% above those of a method in VASP, whose static constant erred by about 25% against measured oxides. That one was 1.6 to 1.8 times too high for five of nine films with much La or Zr, and only 0.4 to 0.6 of the four highest measured constants, those of Nb₂O₅, SrTa₂O₆, LaLuO₃ and a bismuth borate.", "electronic_dielectric_constant": 2.96, "static_dielectric_constant": 8.06, "mean_born_charges_e": {"Al": 2.9, "O": -1.85, "P": 4.03, "Si": 3.45, "Ti": 4.12}}, "run_times": ["r²SCAN+rVV10 relaxation, perturbation theory with a field and Allen–Feldman sums in our DFT code, 6 runs (98 to 103 atoms): 399 to 550 s each on 16 vCPUs (AMD EPYC)."]}